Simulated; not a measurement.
{"formula": "CaY5", "space_group": "Amm2", "property": "plasma frequency and Fermi velocity", "method": {"name": "r²SCAN", "program": "The DFT code and BoltzTraP2 26.3.1", "known_error": "In our tests on 28 metals, its plasma frequencies missed the measured ones by 13% in the median and were mostly too high, most of all in the magnets Fe and FeSn, at 1.7 and 2.6 times the measured."}, "notes": ["BoltzTraP2 interpolated the bands from 389 irreducible k-points. The sums over the Fermi surface are at 300 K, without spin–orbit coupling. The plasma frequency is Drude's, unscreened. All electrons are taken to have one mean free path λ, which isn't calculated. Correlations that make electrons heavier are left out.", "These are the figures of the magnetic order that is given, and can change much with that order.", "The remaining notes are on the crystal's structure and ground state.", "r²SCAN can give a metal moments that are too large, or that the real one lacks, and can choose the wrong order."], "caution": "The crystal's structure or ground state is in some doubt; see the notes after the results.", "structure": {"cell": {"a": 5.916, "b": 3.658, "c": 19.131}, "sites": [["Ca", "2a", 0, 0, 0], ["Y", "2a", 0, 0, 0.3308], ["Y", "2a", 0, 0, 0.6684], ["Y", "2b", 0.5, 0, 0.112], ["Y", "2b", 0.5, 0, 0.4411], ["Y", "2b", 0.5, 0, 0.7769]], "relaxed_in": "r²SCAN", "starting_structure": "a calculated one from the Alexandria database"}, "values": {"plasma_frequency_eV": 1.72, "rms_fermi_velocity_1e5_m_per_s": 2.2, "resistivity_times_mean_free_path_1e-16_ohm_m2": 39.0, "lowest_plasma_frequency_eV": 0.96, "highest_plasma_frequency_eV": 2.13, "resistivity_times_mean_free_path_along_best_axis_1e-16_ohm_m2": 26.5, "resistivity_times_mean_free_path_along_worst_axis_1e-16_ohm_m2": 105}, "ground_state": {"method": "r²SCAN", "program": "dft", "energy_above_hull_meV_per_atom": 44, "magnetic_order": "antiferromagnetic", "kind_of_order_is_decided_in_this_method": false}, "notes_on_the_results": {"notes": ["The plasma frequency is 2.13 eV along b, 1.85 along c and 0.96 along a, with a root mean square of 1.72. On their own k-mesh, these sums have 0.81 states per eV and atom at the Fermi level.", "The resistivity times λ is 26.5 × 10⁻¹⁶ Ω m² along b, 33.7 along c and 105 along a, with a harmonic mean of 39.0.", "The remaining notes are on the crystal's structure and ground state.", "The magnetic order is undecided, since the lowest states are too close to rank with confidence.", "In its magnetic order, a distortion shifts atoms by up to 0.02 Å, which is averaged out in the structure that is given."]}, "run_times": {"this_property": ["r²SCAN single point with band energies, 5 runs (12 atoms, 240 k-points, spin-polarised): from 64 s (bands at 389 k-points) to 2.8 min (bands at 320 k-points) on 16 vCPUs, summing to 9.8 min.", "BoltzTraP2, band interpolation and Boltzmann transport, 3 runs (12 atoms, 20 bands): from 4 s (56 irreducible k-points) to 4 s (389 irreducible k-points) on 4 vCPUs (AMD EPYC), summing to 12 s.", "Together these used 2.6 vCPU-hours."]}}